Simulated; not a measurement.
{"formula": "LaNiPdSn2", "space_group": "P4/nmm", "property": "Bader charges", "method": {"name": "r²SCAN, with Bader's analysis of the density", "program": "our DFT code", "known_error": "In our tests on over 100 crystals, our DFT code's and VASP's mean charges of an element differed by 0.01 e in the median, and by about 0.3 e at most, in perchlorates, where our DFT code's match a calculation with all the electrons."}, "notes": ["Sites are numbered by element in the order of the structure's list, and are given only where an element's atoms differ by 0.05 e or more.", "A Bader charge is not an oxidation state: in a salt it's usually smaller, and in an alloy it also counts how the atoms share the space.", "Our own script averages the atoms' charges, and gives any maximum of the density on a bond between two like atoms of a non-metal or metalloid to those atoms.", "Electrons between the atoms, as in an electride, count as an atom's unless the density has a maximum there.", "The values leave out spin–orbit coupling."], "values": {"mean_charges_e": {"La": 1.59, "Ni": -0.52, "Pd": -1.04, "Sn": -0.01}, "charges_of_unlike_sites_e": {"Sn1": 0.16, "Sn2": -0.18}, "mean_basin_volumes_Å3": {"La": 23.1, "Ni": 16.6, "Pd": 23.0, "Sn": 22.7}}, "structure": {"origin_choice": 2, "cell": {"a": 4.51, "c": 10.638}, "sites": [["La", "2c", 0.25, 0.25, 0.2344], ["Ni", "2a", 0.75, 0.25, 0], ["Pd", "2c", 0.25, 0.25, 0.6393], ["Sn", "2b", 0.75, 0.25, 0.5], ["Sn", "2c", 0.25, 0.25, 0.8886]], "relaxed_in": "r²SCAN", "starting_structure": "a calculated one from the Open Quantum Materials Database"}, "ground_state": {"method": "r²SCAN", "program": "our DFT code", "energy_above_hull_meV_per_atom": 30, "magnetic_order": "none"}, "notes_on_the_results": {"notes": ["The remaining notes are on the crystal's structure and ground state.", "The crystal lies 30 meV per atom above another structure of this formula, one built by analogy with a form of LaNiCuSn₂, in space group P4/nmm too but with its atoms arranged differently."]}, "run_times": {"this_property": ["Our DFT code, r²SCAN single point with Bader charges (10 atoms, 384 k-points): 41 s on 4 vCPUs (Intel Xeon)."]}}